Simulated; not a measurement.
{"series": "Si between the atoms in AlN, at each charge, as a scatterer of heat", "what_changes": "the charge", "about": "These values are gathered from the members' own records, and the series may have further members that aren't given here. A pair of members is compared in the methods that have both. The methods disagree on it if two put it in opposite orders, each by more than any stated margin, and it's otherwise too close to tell if one is within that margin. Signs are counted likewise. A percentage is null where the mean size is within the margin. Agreement between methods doesn't show that they're right.", "quantities": [{"quantity": "the thermal resistivity that 1e20 defects per cm³ add at 300 K, in m K/kW"}, {"quantity": "the fall in the conductivity, as a mean over directions, at 300 K with 1e20 defects per cm³, in per cent"}]}